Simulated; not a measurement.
{"material": "amorphous Nd₀.₇Ta₀.₃O₁.₈ on GaN", "family": "amorphous insulators on GaN and silicon carbide", "design": {"channel": "GaN", "host": "Nd", "guest": "Ta", "share": 0.3, "nitrogen": 0}, "what": "one cell of amorphous Nd₀.₇Ta₀.₃O₁.₈", "formula": "Nd24Ta10O61", "method": "Quenched from the melt with the learned potential PET-MAD, which also gave the vibrations, and relaxed with its cell in r²SCAN (our DFT code). The gap with vibrations is from one snapshot, so its difference from the gap at rest is noisy. A gap is at Γ. It passes over one filled level for every 20 anions, and up to as many empty ones that are spread over fewer than ten atoms. The optical permittivity is from r²SCAN in VASP.", "check_against_measurements": {"summary": "Barriers for holes were compared with 18 photoemission values from three groups, mostly of simple oxides on GaN. A change of insulator within one group's values was 0.63 eV off, against 1.03 eV for predicting no change, but among the metal oxides alone it was hardly better than predicting no change. Barriers for electrons failed the same check (1.6 eV off, no better than no change), and oxynitrides, the interface's own dipole and the other properties are unchecked.", "properties": {"barrier for holes": {"bar": "missed, with an error in a change of 0.63 eV, where 0.5 was allowed and predicting no change gives 1.03", "least_change_taken_as_resolved": "0.65 eV"}}, "failed": {"barrier for electrons": "an error in a change of 1.63 eV, against a bar of 0.50 and 1.60 for predicting no change"}}, "caveats": ["The learned potential treated Nd as La. DFT has Nd with its 4f shell in the core, so the edges leave out any 4f levels.", "The hybrid's gaps of these glasses can miss those of real films by about 2 eV either way. Silica's is 9.9 eV against a measured 8.9 (Afanas'ev and Stesmans, 2000), and MgO's barriers on GaN are 2.3 eV for holes and 0.1 for electrons, against a measured 1.2 and 2.8 (Supardan and colleagues, 2019)."], "caution": "Some of these results are doubtful; see the notes after them.", "quench_ps": 13.8, "partly_crystallised": true, "density_g_cm3": 7.241, "optical_permittivity_zz": 4.145, "gap_ev": {"r2scan": 4.06, "hse06": 5.083, "dielectric_dependent_pbe0": 5.756, "dielectric_dependent_pbe0_with_vibrations": 5.619}, "cations": {"Nd": {"anions_around": 7.125, "median_bond_angstrom": 2.439}, "Ta": {"anions_around": 5.7, "median_bond_angstrom": 1.972}}, "largest_force_left_ev_angstrom": 0.021, "structure_from_learned_potential": {"lattice_angstrom": [[11.456, 0.0, 0.0], [0.0, 11.456, 0.0], [0.0, 0.0, 11.456]], "sites_fractional": [["Ta", 0.262, 0.5889, 0.9127], ["Nd", 0.0479, 0.0639, 0.2113], ["O", 0.9252, 0.9997, 0.8328], ["Nd", 0.4678, 0.8138, 0.5499], ["O", 0.2345, 0.0353, 0.8702], ["O", 0.4775, 0.5626, 0.2011], ["O", 0.9063, 0.3519, 0.4691], ["Nd", 0.3238, 0.2961, 0.9397], ["O", 0.9595, 0.0304, 0.4064], ["Ta", 0.2747, 0.2427, 0.3493], ["O", 0.7009, 0.1532, 0.0617], ["O", 0.8781, 0.2647, 0.2145], ["Nd", 0.9884, 0.5466, 0.4055], ["O", 0.1502, 0.5839, 0.2511], ["O", 0.7314, 0.3984, 0.0581], ["O", 0.6621, 0.094, 0.3798], ["O", 0.4006, 0.6657, 0.9542], ["O", 0.373, 0.9586, 0.1707], ["O", 0.8317, 0.8706, 0.5608], ["O", 0.6425, 0.9058, 0.1599], ["Nd", 0.7806, 0.8942, 0.3499], ["O", 0.3617, 0.4688, 0.8195], ["Nd", 0.0497, 0.8594, 0.5053], ["O", 0.9621, 0.3628, 0.9974], ["Nd", 0.0314, 0.1916, 0.5002], ["O", 0.7736, 0.5684, 0.7954], ["Ta", 0.2974, 0.9087, 0.3343], ["O", 0.2335, 0.239, 0.7589], ["O", 0.8038, 0.2531, 0.8652], ["O", 0.2191, 0.2857, 0.494], ["Nd", 0.5452, 0.0901, 0.1925], ["Ta", 0.8396, 0.2595, 0.0556], ["Ta", 0.2862, 0.0863, 0.7025], ["Nd", 0.009, 0.2012, 0.8353], ["O", 0.1597, 0.9292, 0.0629], ["O", 0.0353, 0.7889, 0.6942], ["O", 0.8995, 0.184, 0.6561], ["Nd", 0.8037, 0.9488, 0.0119], ["O", 0.5376, 0.5929, 0.628], ["O", 0.3746, 0.1291, 0.5705], ["O", 0.2928, 0.3736, 0.2529], ["Nd", 0.9954, 0.6118, 0.7602], ["Nd", 0.5539, 0.5753, 0.8357], ["Nd", 0.0899, 0.4071, 0.1602], ["O", 0.9396, 0.1245, 0.0303], ["O", 0.3739, 0.7631, 0.2934], ["O", 0.5954, 0.3462, 0.2376], ["Nd", 0.0396, 0.745, 0.1643], ["O", 0.9386, 0.7421, 0.373], ["O", 0.2697, 0.8531, 0.4866], ["O", 0.3653, 0.9272, 0.7065], ["O", 0.6366, 0.6073, 0.043], ["O", 0.4315, 0.914, 0.9527], ["Ta", 0.5766, 0.4586, 0.1218], ["Nd", 0.2326, 0.4333, 0.6457], ["O", 0.5945, 0.3866, 0.7323], ["O", 0.2391, 0.0749, 0.3345], ["O", 0.9354, 0.5557, 0.1762], ["O", 0.4557, 0.971, 0.4016], ["O", 0.9038, 0.5777, 0.5874], ["O", 0.4489, 0.116, 0.7953], ["Nd", 0.6073, 0.2219, 0.8851], ["Ta", 0.5227, 0.1073, 0.4866], ["Nd", 0.318, 0.5632, 0.3471], ["Nd", 0.7892, 0.017, 0.6818], ["O", 0.5024, 0.3932, 0.9934], ["O", 0.634, 0.7716, 0.4431], ["O", 0.4383, 0.1954, 0.3528], ["O", 0.1392, 0.0445, 0.6418], ["O", 0.6893, 0.4692, 0.4963], ["O", 0.0259, 0.3983, 0.7293], ["O", 0.2082, 0.1625, 0.0731], ["O", 0.9044, 0.9164, 0.1819], ["O", 0.1055, 0.2482, 0.298], ["Nd", 0.8361, 0.5706, 0.005], ["Nd", 0.084, 0.8787, 0.8629], ["Nd", 0.8308, 0.3846, 0.6687], ["Ta", 0.5526, 0.4306, 0.5765], ["O", 0.141, 0.8746, 0.2941], ["O", 0.1418, 0.6875, 0.9704], ["O", 0.9122, 0.7679, 0.9721], ["O", 0.5682, 0.8043, 0.7516], ["O", 0.2151, 0.4558, 0.0015], ["O", 0.4324, 0.1434, 0.0303], ["Nd", 0.4933, 0.7657, 0.1248], ["Nd", 0.7371, 0.6878, 0.5901], ["O", 0.6535, 0.013, 0.8515], ["Nd", 0.7402, 0.2934, 0.369], ["O", 0.2009, 0.6105, 0.7609], ["Ta", 0.2925, 0.0255, 0.0326], ["Ta", 0.5015, 0.9475, 0.81], ["O", 0.4061, 0.4337, 0.5071], ["O", 0.1675, 0.5528, 0.4975], ["O", 0.5797, 0.0041, 0.6055], ["O", 0.5935, 0.2589, 0.5338]]}, "structure_after_r2scan": {"lattice_angstrom": [[11.182, -0.255, 0.266], [-0.255, 11.325, 0.681], [0.266, 0.681, 11.368]], "sites_fractional": [["Ta", 0.2518, 0.5775, 0.8991], ["Nd", 0.0529, 0.0871, 0.202], ["O", 0.9245, 0.989, 0.8493], ["Nd", 0.4846, 0.8091, 0.5565], ["O", 0.2204, 0.9971, 0.8536], ["O", 0.3916, 0.5583, 0.1621], ["O", 0.9138, 0.3475, 0.4543], ["Nd", 0.3255, 0.2961, 0.9607], ["O", 0.9843, 0.0468, 0.4042], ["Ta", 0.3043, 0.2396, 0.3134], ["O", 0.6965, 0.1533, 0.0633], ["O", 0.8991, 0.2698, 0.1971], ["Nd", 0.9742, 0.5527, 0.4271], ["O", 0.1247, 0.5859, 0.2591], ["O", 0.7036, 0.3824, 0.1137], ["O", 0.6797, 0.107, 0.3606], ["O", 0.3897, 0.6672, 0.9245], ["O", 0.3627, 0.9352, 0.1642], ["O", 0.8519, 0.8945, 0.5721], ["O", 0.6265, 0.8916, 0.1424], ["Nd", 0.7938, 0.9271, 0.3771], ["O", 0.3575, 0.4639, 0.8175], ["Nd", 0.0591, 0.8665, 0.5232], ["O", 0.9212, 0.4339, 0.9946], ["Nd", 0.0505, 0.2035, 0.4835], ["O", 0.7665, 0.6007, 0.8366], ["Ta", 0.3085, 0.8962, 0.343], ["O", 0.2442, 0.225, 0.7563], ["O", 0.8027, 0.2771, 0.8667], ["O", 0.2514, 0.3138, 0.4422], ["Nd", 0.5392, 0.0624, 0.1906], ["Ta", 0.8277, 0.2804, 0.0433], ["Ta", 0.2951, 0.0808, 0.691], ["Nd", 0.0329, 0.1756, 0.8293], ["O", 0.1572, 0.8891, 0.0648], ["O", 0.9943, 0.7586, 0.7152], ["O", 0.9194, 0.1734, 0.6537], ["Nd", 0.8023, 0.9647, 0.0286], ["O", 0.5656, 0.6028, 0.6341], ["O", 0.3859, 0.1354, 0.5499], ["O", 0.3707, 0.3291, 0.1665], ["Nd", 0.9813, 0.5538, 0.7987], ["Nd", 0.5557, 0.5652, 0.8436], ["Nd", 0.0547, 0.4357, 0.1556], ["O", 0.9418, 0.1532, 0.0215], ["O", 0.3828, 0.7481, 0.315], ["O", 0.5636, 0.4432, 0.2904], ["Nd", 0.0216, 0.765, 0.1977], ["O", 0.9356, 0.7528, 0.4073], ["O", 0.2727, 0.834, 0.5013], ["O", 0.375, 0.9226, 0.6973], ["O", 0.596, 0.6012, 0.0531], ["O", 0.4237, 0.8997, 0.9439], ["Ta", 0.5146, 0.452, 0.1382], ["Nd", 0.2363, 0.4276, 0.6533], ["O", 0.6111, 0.3783, 0.7189], ["O", 0.259, 0.0775, 0.3212], ["O", 0.8826, 0.5337, 0.2317], ["O", 0.4646, 0.9694, 0.3943], ["O", 0.8959, 0.5446, 0.6219], ["O", 0.4542, 0.1094, 0.7797], ["Nd", 0.5968, 0.2145, 0.8838], ["Ta", 0.5492, 0.1275, 0.4747], ["Nd", 0.3022, 0.5553, 0.3565], ["Nd", 0.7971, 0.0133, 0.697], ["O", 0.5189, 0.3839, 0.9786], ["O", 0.6606, 0.7891, 0.4702], ["O", 0.4723, 0.2031, 0.3299], ["O", 0.1458, 0.0483, 0.6237], ["O", 0.7163, 0.4931, 0.4826], ["O", 0.0356, 0.3705, 0.7345], ["O", 0.1957, 0.132, 0.0332], ["O", 0.9043, 0.9388, 0.1981], ["O", 0.1392, 0.2685, 0.2561], ["Nd", 0.7988, 0.5912, 0.0458], ["Nd", 0.0596, 0.8416, 0.8748], ["Nd", 0.829, 0.353, 0.6527], ["Ta", 0.5721, 0.4545, 0.5678], ["O", 0.1439, 0.8807, 0.3091], ["O", 0.1103, 0.6487, 0.9603], ["O", 0.9012, 0.7771, 0.0262], ["O", 0.5874, 0.8071, 0.7493], ["O", 0.195, 0.4345, 0.9985], ["O", 0.4317, 0.1233, 0.0187], ["Nd", 0.4686, 0.7583, 0.1107], ["Nd", 0.774, 0.7022, 0.6226], ["O", 0.6556, 0.0151, 0.8571], ["Nd", 0.7509, 0.3562, 0.3232], ["O", 0.1895, 0.597, 0.7486], ["Ta", 0.2883, 0.9979, 0.0116], ["Ta", 0.5102, 0.9429, 0.7971], ["O", 0.4148, 0.468, 0.5198], ["O", 0.1578, 0.5408, 0.503], ["O", 0.5965, 0.0148, 0.6042], ["O", 0.6141, 0.2747, 0.5145]]}, "notes_on_the_results": {"known_limit": "Against 12 measured cases on GaN and SiC, ten of this method's conduction edges were within about 0.8 eV, as often high as low. MgO's was about 3 eV too low, and that of an oxide of Al and Ti 1.5 eV too high. So a change in the barrier for electrons between insulators was no better than predicting none. Where our DFT code holds a lanthanide's 4f shell in the core, it uses pslibrary's PAW files with an added f projector. That projector was set by agreement with VASP, so a repeat in VASP isn't wholly independent. "}, "run_times": ["r²SCAN and HSE06 on the channel's crystal in our DFT code (4 atoms): 11 s on 16 vCPUs (Intel Xeon).", "melt, quench and vibrations of the glass with PET-MAD, 6 runs (95 atoms): 1,737 to 1,846 s each on 4 vCPUs (AMD EPYC).", "r²SCAN relaxation of the glass in our DFT code, 6 runs (95 atoms): 216 to 646 s each on 16 vCPUs (AMD EPYC, Intel Xeon).", "levels of the glass in our DFT code, once with HSE06 and twice with dielectric-dependent PBE0, 6 runs (95 atoms): 263 to 421 s each on 16 vCPUs (AMD EPYC, Intel Xeon).", "melt and quench of the insulator on the channel with PET-MAD, 10 runs (278 atoms): 672 to 1,370 s each on 16 vCPUs (AMD EPYC, Intel Xeon).", "r²SCAN relaxation of the stack in our DFT code, 10 runs (368 atoms): 558 to 1,104 s each on 16 vCPUs (AMD EPYC, Intel Xeon)."]}